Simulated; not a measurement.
{"formula": "VCoPt14", "space_group": "P4/mmm", "property": "plasma frequency and Fermi velocity", "method": {"name": "r²SCAN", "program": "The DFT code and BoltzTraP2 26.3.1", "known_error": "In our tests on 28 metals, its plasma frequencies missed the measured ones by 13% in the median and were mostly too high, most of all in the magnets Fe and FeSn, at 1.7 and 2.6 times the measured."}, "notes": ["BoltzTraP2 interpolated the bands from 3888 irreducible k-points. The sums over the Fermi surface are at 300 K, without spin–orbit coupling. The plasma frequency is Drude's, unscreened. All electrons are taken to have one mean free path λ, which isn't calculated. Correlations that make electrons heavier are left out.", "These are the figures of the magnetic order that is given, and can change much with that order.", "The remaining notes are on the crystal's structure and ground state.", "r²SCAN puts the magnetic metals Cr, Fe and Co too low in energy beside many of their compounds, so one that has been made can seem unstable, most of all where that element is among its competing phases.", "r²SCAN can give a metal moments that are too large, or that the real one lacks, and can choose the wrong order."], "caution": "The crystal's structure or ground state is in some doubt; see the notes after the results.", "values": {"plasma_frequency_eV": 4.76, "rms_fermi_velocity_1e5_m_per_s": 3.25, "resistivity_times_mean_free_path_1e-16_ohm_m2": 8.07, "lowest_plasma_frequency_eV": 3.99, "highest_plasma_frequency_eV": 5.1, "resistivity_times_mean_free_path_along_best_axis_1e-16_ohm_m2": 7.3, "resistivity_times_mean_free_path_along_worst_axis_1e-16_ohm_m2": 10.2, "spin_polarisation_of_current_percent": 1}, "structure": {"cell": {"a": 5.51, "c": 7.876}, "sites": [["V", "1a", 0, 0, 0], ["Co", "1c", 0.5, 0.5, 0], ["Pt", "1b", 0, 0, 0.5], ["Pt", "1d", 0.5, 0.5, 0.5], ["Pt", "2e", 0, 0.5, 0.5], ["Pt", "2f", 0, 0.5, 0], ["Pt", "8r", 0.249, 0.249, 0.2409]], "relaxed_in": "r²SCAN", "starting_structure": "a calculated one from the Alexandria database"}, "ground_state": {"method": "r²SCAN", "program": "dft", "energy_above_hull_meV_per_atom": 20, "magnetic_order": "ferrimagnetic", "kind_of_order_is_decided_in_this_method": false}, "notes_on_the_results": {"notes": ["The plasma frequency is 5.10 eV in the ab plane and 3.99 along c, with a root mean square of 4.76.", "The resistivity times λ is 7.30 × 10⁻¹⁶ Ω m² in the ab plane and 10.2 along c, with a harmonic mean of 8.07.", "The mean plasma frequency is 3.39 eV for the majority spin and 3.34 eV for the minority spin, which add in squares. In these sums the two spins have 0.55 and 0.67 states per eV and atom, with root-mean-square velocities of 3.46 and 3.08 × 10⁵ m/s. With one relaxation time, the current's spin polarisation is 1%, in favour of the majority spin.", "The remaining notes are on the crystal's structure and ground state.", "The magnetic order is undecided, since the lowest states are too close to rank with confidence."]}, "run_times": {"this_property": ["r²SCAN single point with band energies, 34 runs (16 atoms, 864 k-points, spin-polarised): from 59 s (bands at 224 k-points) to 3.5 min (bands at 278 k-points) on 16 vCPUs, summing to 66 min.", "BoltzTraP2, band interpolation and Boltzmann transport, 5 runs (16 atoms, 35 bands): from 9 s (40 irreducible k-points) to 42 s (1,443 irreducible k-points) on 4 vCPUs (Intel Xeon), summing to 92 s.", "BoltzTraP2, band interpolation and Boltzmann transport (16 atoms, 35 bands, 3,888 irreducible k-points): 1.8 min on 32 vCPUs (AMD EPYC).", "Together these used 19 vCPU-hours."]}}